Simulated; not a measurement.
{"formula": "LiNpSbS4", "space_group": "Imma", "property": "magnetic ordering temperature, exchange couplings and magnons", "method": {"name": "r²SCAN linear response, with a classical Monte Carlo", "program": "The DFT code and UppASD 6.0.2", "known_error": "Our tests had too few crystals with such spins to give its error."}, "notes": ["These values belong to the calculated collinear order, which may well not be the real one, and another order would have others.", "The spins are turned slightly, with all the electrons free to relax, and the energy is mapped on E = −Σ J e·e over pairs of unit vectors, so a positive J favours parallel spins.", "The response is on a k-mesh of 50 points, with 292 empty bands and a smearing of 0.05 eV.", "The Curie–Weiss temperature is much rougher than an ordering temperature, and can have the wrong sign where couplings compete.", "With the same couplings, quantum spins S would have mean-field and Curie–Weiss temperatures (S + 1)/S times as large as these classical ones.", "The remaining notes are on the crystal's structure and ground state.", "A partly filled 5f shell has several states in r²SCAN, and a calculation can end in one that is up to 0.1 eV per atom above the lowest, with another gap and another ranking of the magnetic orders.", "The ground state's moments on neptunium are the spins alone, without the orbital moments that spin–orbit coupling brings. The real moments on neptunium, and their order, may be quite different, or they may vanish.", "r²SCAN puts the filled 5f levels of neptunium too high and the empty ones too low, so the real gap may be much wider than r²SCAN's.", "r²SCAN+rVV10 can choose the wrong magnetic order, or give one to a crystal that really has none."], "caution": "Some of these results are doubtful; see the notes after them.", "structure": {"cell": {"a": 7.751, "b": 7.979, "c": 11.247}, "sites": [["Li", "4e", 0, 0.25, 0.6272], ["Np", "4a", 0, 0, 0], ["Sb", "4c", 0.25, 0.25, 0.25], ["S", "8h", 0, 0.0076, 0.2373], ["S", "8i", 0.2372, 0.25, 0.007]], "relaxed_in": "r²SCAN+rVV10", "starting_structure": "a calculated one from the Alexandria database"}, "values": {"neel_temperature_K": null}, "ground_state": {"method": "r²SCAN+rVV10", "program": "dft", "energy_above_hull_meV_per_atom": 44, "magnetic_order": "antiferromagnetic"}, "notes_on_the_results": {"notes": ["Because of the f moments of Np, none of the figures below is given as a value.", "In this calculation it is an insulator, with a gap of 0.56 eV. That is judged on a k-mesh, between whose points so narrow a gap may close. Its spins are Np 3.00 μB, with what they induce around them. Spin–orbit coupling is left out, and the functional describes the f moments of Np badly, so what follows may be far from the truth.", "The chief couplings in meV, each with the first atom's number of such neighbours and how their spins lie: Np–Np +3.84 (2 at 3.99 Å, parallel), −0.11 (4 at 6.83 Å, half opposed), −0.22 (4 at 7.91 Å, half opposed), −0.06 (4 at 7.91 Å, half opposed), −0.27 (2 at 7.98 Å, parallel).", "All of one atom's couplings add up to: Np +7.26 meV. In such a sum each counts as positive where it favours this order. The model fades them out between 7 and 14 Å, and each sum is of the faded ones, though the chief couplings are given whole. In the model, parallel spins lie 0.76 meV per spin above this order, with the structure held.", "Cooled in UppASD, the model ends in another collinear order, 0.72 meV per spin below this order. That gain is 16.6% of the cooled state's energy. In that state the Np–Np pairs at 6.83 Å that are parallel in this order have a mean cosine of −1.00, and the Np–Np pairs at 7.91 Å that are parallel in this order have a mean cosine of −1.00.", "In a classical Monte Carlo (UppASD) the cooled state orders at 16 K, against 33 K in mean field. That state isn't the collinear order that was calculated. Couplings from small turns may not hold so far from the calculated order, so they suggest only that turning some spins would lower it. The Curie–Weiss temperature is +22 K for these classical spins.", "In our tests this response put near neighbours' couplings up to about 4 meV too far in favour of the order that it started from. With couplings as weak as these, that can decide whether the order is stable, and raise its temperature and its magnons' energies and speeds."]}, "run_times": {"this_property": ["r²SCAN single point (28 atoms, 24 k-points, spin-polarised, light settings): 1.7 min on 16 vCPUs (AMD EPYC).", "r²SCAN single point with exchange couplings (28 atoms, 50 k-points, spin-polarised): 13 min on 32 vCPUs (Intel Xeon).", "UppASD, classical Heisenberg Monte Carlo temperature scan with the model's ground state (4 spins and 140 couplings per cell, supercells of some thousands of spins): 37 s on 16 vCPUs (AMD EPYC).", "Together these used 7.5 vCPU-hours."]}}